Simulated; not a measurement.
{"film": "amorphous Ga–Zn oxide (Ga:Zn = 1:2)", "defect": "an oxygen vacancy", "method": "Plane-wave PAW DFT in VASP 6.6.1, with the potentials In_d, Ga_d_GW, Zn, O and H, at 450 eV, in a periodic amorphous cell of about 72 metal atoms, made self-consistent at the one k-point (¼, ¼, ¼). Each run begins with a rough one in PBEsol, which in a charged cell gives a BRMIX warning, as it starts from neutral atoms. Every run is a single point at a structure that r²SCAN relaxed in our DFT code, in a cell that a learned potential had quenched. A defect's structure is a minimum from a search about one site. It needn't be the lowest there, nor its charge the stable one. The cell has one defect for about 100 O, and a uniform background cancels any charge. Its O are matched to the perfect film's by the least movement, which also names any vacant site, and a distance from the defect is from the nearest of that site and its H. The O K edge is the absorption of X-rays by one O's 1s electron, in the dipole approximation, as the mean of three polarisations. The cell is made self-consistent, without spin, with a whole 1s electron or half of one taken from that O and from the cell, in the meta-GGA r²SCAN or LAK. With that density held, the empty levels are found at four special k-points. A line's energy is its level, plus the cost in total energy of the whole hole in the same functional, plus one constant for each method, which puts crystalline ZnO's highest peak at 537.6 eV, the median of seven published spectra, which span 1.1 eV. Lines are Gaussians, 1 eV wide at half height, and there are no vibrations or excitations of a second electron. Everything is for 528 to 548 eV. The edge is where the cross-section first reaches 0.25 Mb, the mean energy is weighted by it, and a peak is a maximum that stands out by 3% of the highest. An initial-state shift is the depth of r²SCAN's 1s level with no hole, less the mean in the perfect cell. For that, the levels of the half of the atoms that lie furthest from the defect are aligned with the perfect cell's. The O is the hydroxyl's, or at a vacancy the one within 4 Å whose level the vacancy changes most, up or down. It's compared with the O at the same site of the perfect film. A film's spectrum would be the mean over all its O. The initial-state shifts aren't corrected for the charged defect's periodic images or background. In, Ga and Zn count as bonded to O within 2.65, 2.35 and 2.5 Å, and to H within 2.45, 2.2 and 2.25, and H to O within 1.3.", "film's_making": "The film is modelled by 7 cubic, periodic and stoichiometric cells of 156 atoms, with no surface and no hydrogen of their own. A learned potential cooled each from a melt, at 30 K/ps from 1,900 to 700 K, at no pressure. Most compositions were cooled more slowly, but those like this one then tend to crystallise. 1 more of this film's cells was dropped for beginning to crystallise. r²SCAN relaxed the cells to zero pressure, though a cube keeps a shear stress of about 1 GPa, and aged them: it put a vacancy (neutral, and +2) or a proton at each O, or a hydride beside each metal atom, relaxed, undid that and relaxed again, and kept any form that was over 0.04 eV lower with no O–O or metal–metal bond. A wider search can still find lower ones. A sputtered or ALD film isn't made so, and its structure may differ.", "known_errors": "At three sites in r²SCAN with a whole hole, a 3×3×3 mesh in place of the four k-points changed the cross-section by 1% on average, and moved the edge and peaks by at most 0.1 eV, though a faint peak can come or go. No larger cell was tried, and no second code has repeated a spectrum.", "lab_check": "Six measured peaks of crystalline β-Ga₂O₃, In₂O₃ and Mg(OH)₂ were compared with our nearest ones. On the scale that we had fixed beforehand, from the highest peaks of ZnO and MgO, r²SCAN's with a whole hole were 1.0 eV off on average, or 30% of the peaks' spacing, which misses our bar of 15%. That matched different peaks of MgO, so after seeing the spectra we set the scale here on ZnO alone. On it the miss is 0.5 eV (15%) with a whole hole in either functional, which is no fresh test. Half a hole does as well on the oxides, but gives no separate first peak in the hydroxide. The heights weren't checked, and we found no measured spectrum of a film like these or of a defect.", "series": "O K edges: oxygen vacancies in amorphous Ga–Zn oxide (Ga:Zn = 1:2)", "cell": {"name": "cell 2, site 131", "atoms_with_no_defect": "Ga24 Zn48 O84", "side_Å": 12.45, "film's_density_g/cm³": 5.14}, "charge": "+2", "metals_about_the_vacant_site_in_the_perfect_film": "Ga2Zn2", "atoms_within_4_Å_of_the_defect_or_described_below,_by_their_numbers_in_this_cell,_xyz_in_Å": "the vacant site: 0.00 0.00 0.00; O 145: 1.11 0.45 0.96; Zn 59: 1.07 0.69 -0.99; Zn 25: -1.03 1.30 1.36; Ga 0: 0.59 -0.95 2.08; O 151: -1.30 -0.70 1.89; O 84: 0.73 -0.83 -2.42; O 122: -1.67 0.53 -2.20; Ga 23: -1.08 -1.17 -2.40; O 110: -1.80 -2.30 -1.11; Zn 29: -2.58 -1.68 0.58; O 117: -2.40 2.05 0.30; O 98: 1.22 -2.61 1.65; O 94: 0.98 2.33 -2.16; O 81: 3.00 1.02 -1.13; Zn 52: 2.96 1.00 1.55; O 124: -0.30 2.79 2.27; Zn 60: -0.72 1.99 -3.09; Zn 37: 1.67 -2.46 -2.37", "about_this_form": ["The film doesn't go back once this defect is undone, so its changes include a lasting rearrangement."], "O": "atom 145", "is": "the most changed O within 4 Å", "neighbours_(and_how_many_O_each_metal_has)": "Ga at 1.86 Å (4 O), Zn at 1.97 Å (4 O), Zn at 2.01 Å (4 O), Zn at 2.34 Å (4 O)", "from_the_defect_Å": 1.54, "in_the_perfect_film": "Ga at 1.92 Å (5 O), Zn at 1.93 Å (4 O), Zn at 1.94 Å (4 O)", "moved_from_there_Å": 1.08, "initial-state_shift_in_r²SCAN_eV": 0.7, "of_which_the_change_from_the_perfect_film_eV": 0.88, "absorption_in_the_perfect_film": {"cross-section_in_Mb_at_every_0.5_eV_from_528_eV": {"r²SCAN, whole hole": "0.00 0.00 0.00 0.00 0.00 0.01 0.04 0.16 0.39 0.64 0.92 1.04 1.01 0.91 0.74 0.68 0.70 0.64 0.61 0.67 0.69 0.63 0.56 0.51 0.45 0.43 0.41 0.39 0.39 0.40 0.42 0.42 0.43 0.45 0.47 0.50 0.51 0.49 0.47 0.44 0.44", "r²SCAN, half a hole": "0.00 0.00 0.00 0.00 0.01 0.03 0.10 0.21 0.34 0.53 0.76 1.01 1.17 1.05 0.86 0.83 0.79 0.76 0.83 0.88 0.83 0.74 0.70 0.62 0.54 0.53 0.50 0.47 0.46 0.48 0.48 0.49 0.52 0.56 0.56 0.57 0.56 0.55 0.51 0.50 0.54", "LAK, whole hole": "0.00 0.00 0.00 0.00 0.00 0.01 0.06 0.21 0.44 0.69 0.92 1.00 0.96 0.86 0.71 0.67 0.67 0.60 0.60 0.64 0.65 0.59 0.52 0.48 0.43 0.41 0.40 0.39 0.38 0.39 0.40 0.42 0.43 0.44 0.47 0.50 0.51 0.49 0.46 0.43 0.44"}, "peaks_in_eV_(and_Mb)": {"r²SCAN, whole hole": "533.6 (1.05), 537.9 (0.69), 545.9 (0.51)", "r²SCAN, half a hole": "534.0 (1.17), 537.5 (0.88), 545.6 (0.57)", "LAK, whole hole": "533.5 (1.00), 537.7 (0.65), 545.8 (0.51)"}, "edge_eV": {"r²SCAN, whole hole": 531.71, "r²SCAN, half a hole": 531.66, "LAK, whole hole": 531.58}, "mean_energy_eV": {"r²SCAN, whole hole": 538.78, "r²SCAN, half a hole": 538.94, "LAK, whole hole": 538.73}}, "absorption_with_the_defect": {"cross-section_in_Mb_at_every_0.5_eV_from_528_eV": {"r²SCAN, whole hole": "0.00 0.00 0.00 0.00 0.00 0.00 0.01 0.03 0.10 0.31 0.75 1.21 1.37 1.25 1.05 0.95 0.81 0.71 0.73 0.77 0.69 0.54 0.41 0.36 0.39 0.41 0.42 0.46 0.51 0.52 0.48 0.42 0.37 0.34 0.36 0.36 0.30 0.29 0.35 0.43 0.50", "r²SCAN, half a hole": "0.00 0.00 0.00 0.00 0.00 0.00 0.02 0.06 0.16 0.32 0.57 0.89 1.20 1.32 1.29 1.20 1.01 0.90 0.93 0.99 0.92 0.70 0.54 0.52 0.53 0.52 0.54 0.61 0.65 0.61 0.55 0.47 0.42 0.43 0.44 0.37 0.33 0.36 0.44 0.54 0.57", "LAK, whole hole": "0.00 0.00 0.00 0.00 0.00 0.00 0.02 0.05 0.14 0.43 0.94 1.29 1.31 1.12 0.97 0.88 0.73 0.66 0.71 0.75 0.64 0.48 0.38 0.35 0.39 0.41 0.43 0.46 0.49 0.50 0.47 0.41 0.35 0.33 0.35 0.34 0.28 0.29 0.36 0.44 0.49"}, "peaks_in_eV_(and_Mb)": {"r²SCAN, whole hole": "534.0 (1.37), 537.5 (0.77), 542.3 (0.52)", "r²SCAN, half a hole": "534.5 (1.32), 537.5 (0.99), 541.9 (0.65)", "LAK, whole hole": "533.8 (1.33), 537.4 (0.75), 542.3 (0.50)"}, "edge_eV": {"r²SCAN, whole hole": 532.4, "r²SCAN, half a hole": 532.31, "LAK, whole hole": 532.25}, "mean_energy_eV": {"r²SCAN, whole hole": 538.46, "r²SCAN, half a hole": 538.75, "LAK, whole hole": 538.36}}, "change_from_the_perfect_film_eV": {"edge": {"r²SCAN, whole hole": 0.69, "r²SCAN, half a hole": 0.64, "LAK, whole hole": 0.67}, "mean energy": {"r²SCAN, whole hole": -0.32, "r²SCAN, half a hole": -0.19, "LAK, whole hole": -0.37}}, "run_times": ["r²SCAN ground state, with core levels and field gradients, in VASP, 2 runs (155 to 156 atoms): 326 to 499 s each on 16 vCPUs (Intel Xeon).", "r²SCAN single point with a core hole, and its absorption at that density, in VASP, 2 runs (155 to 156 atoms): 1,165 to 1,568 s each on 16 vCPUs (AMD EPYC).", "r²SCAN single point with half a core hole, and its absorption at that density, in VASP, 2 runs (155 to 156 atoms): 1,503 to 1,802 s each on 16 vCPUs (AMD EPYC).", "LAK single point with a core hole, and its absorption at that density, in VASP, 2 runs (155 to 156 atoms): 777 to 1,623 s each on 16 vCPUs (AMD EPYC).", "LAK ground state, with core levels and field gradients, in VASP, 2 runs (155 to 156 atoms): 324 to 488 s each on 16 vCPUs (AMD EPYC, Intel Xeon)."]}